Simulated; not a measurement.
{"material": "amorphous Al₃₂Hf₂₄Sc₂₂Si₂₂ oxide", "family": "amorphous high-κ oxides", "design": {"base": "Al", "second": "Hf", "second_percent": 24, "third": "Si", "third_percent": 22, "fourth": "Sc", "fourth_percent": 22, "nitrogen": 0}, "nominal_atomic_percent": {"Al": 11.72, "Hf": 8.79, "O": 63.37, "Sc": 8.06, "Si": 8.06}, "method": "One cell of this glass, which learned potentials quenched from the melt and DFT then relaxed. One cell's values scatter about the glass's. Springs kept the hot anions from pairing. So fast a quench leaves more disorder than a real glass has, and the composition may really crystallise or unmix. VASP then calculated the cells in r²SCAN+rVV10 at one k-point, without spin. A cell counts as relaxed if no force is over 0.15 eV/Å. A learned potential proposes how the ions follow a strain or a field, and directions in which it slides are pinned. That can leave one cell's modulus a fifth too high. The moduli are Voigt's averages, an upper bound. Neighbours are counted within 1.32 times the cation's usual distance to its three nearest anions, and their means are over the cations. The mean bond length averages each kind of bond's median. The formation energy is from the elements' crystals and molecules, whose runs had their own cutoff and k-meshes, with no correction. The electrons' responses are plain r²SCAN's. The spectrum is of independent electrons on a finer mesh, with the empty bands raised by HSE06's shift. Tauc's line is fitted where α is 30,000 to 200,000 per cm, and no gap is given where it ends well below the cells' lowest transitions. The index is at 633 nm, from ε∞ in a finite field, with that spectrum's dispersion.", "check_against_measurements": {"summary": "Against measurements on dense films and bulk glasses of oxides and oxynitrides, this method's mean error, and its root-mean-square error in a change, were: density 1% low and 5% (45 cases); Young's modulus 18% low and 21% (29 cases); index 1% high and 3% (34 cases); dielectric constant κ 3% low and 37% (76 cases); Tauc gap 13% low and 23% (31 cases, and 1 with no value). Over amorphous materials of all sorts, they were 1% high and 2% for 50 bond lengths, and 1% high and 13% for 53 coordination numbers. No formation energy or thermal conductivity was compared.", "properties": {"density": {"bar": "met", "least_change_taken_as_resolved": "12%"}, "Young's modulus": {"bar": "missed, with an error in a change of 21% (23% among films), against a bar of 11% and 64% for predicting no change", "least_change_taken_as_resolved": "26%"}, "refractive index": {"bar": "missed, with an error in a change of 4.1% among films, against a bar of 3.5% and 19% for predicting no change", "least_change_taken_as_resolved": "7%"}, "dielectric constant κ": {"bar": "missed, with an error in a change of 37% (45% among films), against a bar of 15% and 90% for predicting no change", "least_change_taken_as_resolved": "57%"}, "Tauc gap": {"bar": "missed, with an error in a change of 23%, against a bar of 9% and 39% for predicting no change", "least_change_taken_as_resolved": "26%"}, "mean bond length": {"bar": "missed, with an error in a change of 2.7% among films, against a bar of 2% and 22% for predicting no change", "least_change_taken_as_resolved": "4%"}, "mean coordination number": {"bar": "missed, with an error in a change of 13% (15% among films), against a bar of 10% and 69% for predicting no change", "least_change_taken_as_resolved": "17%"}}}, "atoms_in_the_cell": {"Al": 12, "Hf": 9, "O": 64, "Sc": 8, "Si": 8}, "density_g_per_cm3": 4.849, "youngs_modulus_gpa": 113.239, "mean_coordination": 5.135, "mean_bond_length_angstrom": 1.944, "formation_energy_ev_per_atom": -3.373, "static_dielectric_constant": 11.455, "refractive_index": 1.84, "tauc_gap_ev": 5.888, "bulk_modulus_gpa": 77.385, "shear_modulus_gpa": 45.075, "electronic_dielectric_constant": 3.31, "hse06_gap_between_levels_at_gamma_ev": 5.63, "failures": [], "structure_from_the_learned_potential": {"cubic_cell_side_angstrom": 10.759, "positions_angstrom": {"Al": [[2.819, 1.68, 4.243], [10.673, 1.42, 3.692], [9.716, 10.568, 8.771], [3.392, 5.805, 7.676], [7.765, 4.294, 7.819], [9.12, 6.345, 3.689], [8.472, 3.677, 3.538], [7.07, 7.016, 5.754], [6.658, 0.09, 1.572], [1.54, 9.731, 5.123], [2.561, 3.728, 8.934], [6.223, 6.682, 8.342]], "Hf": [[3.836, 7.921, 5.468], [0.166, 8.287, 10.63], [1.746, 10.742, 1.276], [3.318, 3.624, 1.682], [8.594, 5.237, 10.665], [0.038, 6.002, 8.189], [6.054, 6.164, 2.432], [2.297, 9.213, 8.283], [5.739, 3.509, 10.323]], "O": [[4.381, 4.408, 3.377], [8.143, 8.432, 5.98], [2.795, 6.911, 0.61], [5.256, 2.734, 1.405], [7.365, 6.618, 4.052], [7.57, 6.634, 1.06], [6.807, 5.358, 9.515], [8.663, 3.23, 6.677], [0.315, 9.1, 1.744], [0.747, 10.75, 8.334], [1.532, 4.493, 2.198], [10.756, 0.888, 1.967], [1.441, 0.567, 4.319], [1.491, 2.542, 8.317], [4.347, 1.149, 4.934], [10.396, 2.414, 5.149], [9.379, 9.424, 10.083], [4.724, 1.827, 9.558], [4.998, 9.311, 4.627], [6.925, 8.214, 8.879], [3.329, 9.91, 2.024], [0.05, 9.397, 5.952], [5.325, 3.511, 5.512], [0.771, 7.924, 8.679], [9.173, 4.848, 8.721], [9.828, 7.846, 4.098], [7.485, 9.289, 1.879], [7.12, 5.752, 6.998], [3.969, 4.013, 7.883], [5.215, 7.69, 0.787], [7.72, 3.353, 0.153], [10.039, 6.953, 6.627], [6.742, 0.204, 5.552], [10.146, 6.495, 10.253], [9.418, 0.228, 4.132], [7.077, 4.383, 2.756], [1.728, 1.378, 10.594], [2.793, 9.756, 6.356], [5.674, 7.696, 6.639], [3.016, 7.507, 7.324], [4.591, 7.071, 3.478], [5.858, 0.595, 3.037], [4.937, 5.246, 0.81], [0.294, 4.581, 6.713], [2.751, 1.894, 2.477], [1.933, 5.353, 8.609], [3.283, 3.771, 10.502], [3.9, 9.95, 9.205], [6.575, 3.109, 8.338], [3.704, 5.691, 5.801], [1.722, 9.512, 10.413], [6.047, 10.506, 10.689], [7.646, 2.371, 4.261], [5.789, 0.331, 7.95], [8.181, 0.913, 1.517], [2.254, 8.354, 4.213], [9.771, 5.638, 2.213], [10.025, 1.41, 9.587], [2.703, 3.259, 5.001], [4.513, 6.463, 9.134], [10.332, 3.971, 0.37], [9.943, 3.111, 2.681], [8.619, 10.733, 7.462], [9.306, 4.799, 4.669]], "Sc": [[5.129, 2.391, 7.292], [5.866, 2.763, 3.415], [8.524, 1.19, 5.695], [9.382, 2.117, 0.638], [6.932, 9.604, 7.235], [7.035, 8.412, 0.133], [3.198, 8.055, 2.355], [9.33, 10.039, 2.399]], "Si": [[4.253, 6.582, 0.024], [0.909, 1.39, 9.223], [3.961, 4.273, 5.01], [9.985, 3.803, 5.889], [5.482, 0.043, 4.532], [5.088, 0.242, 9.428], [10.754, 4.377, 1.881], [9.768, 8.221, 5.693]]}}, "structure_relaxed_by_dft": {"cubic_cell_side_angstrom": 10.661, "positions_angstrom": {"Al": [[2.719, 1.717, 4.167], [10.509, 1.4, 3.63], [9.581, 10.354, 8.737], [3.375, 5.725, 7.577], [7.691, 4.213, 7.765], [9.013, 6.311, 3.618], [8.49, 3.718, 3.402], [6.995, 6.913, 5.698], [6.559, 0.023, 1.685], [1.507, 9.712, 5.141], [2.548, 3.626, 8.795], [6.177, 6.594, 8.251]], "Hf": [[3.828, 7.885, 5.43], [0.303, 8.127, 10.627], [1.771, 0.069, 1.284], [3.335, 3.641, 1.631], [8.52, 5.14, 10.578], [0.051, 5.949, 8.117], [5.953, 6.207, 2.36], [2.272, 9.124, 8.232], [5.645, 3.442, 10.152]], "O": [[4.44, 4.503, 3.286], [7.999, 8.393, 5.832], [2.686, 6.961, 0.488], [5.217, 2.716, 1.378], [7.263, 6.554, 3.998], [7.525, 6.591, 1.004], [6.729, 5.237, 9.39], [8.638, 3.207, 6.619], [0.554, 8.901, 1.842], [0.693, 10.613, 8.245], [1.578, 4.59, 2.106], [10.604, 0.765, 1.932], [1.382, 0.572, 4.231], [1.427, 2.49, 8.153], [4.099, 1.079, 5.011], [10.356, 2.395, 5.101], [9.317, 9.257, 10.144], [4.62, 1.731, 9.508], [5.228, 9.287, 4.963], [6.919, 8.123, 8.769], [3.341, 9.826, 2.04], [0.016, 9.348, 5.932], [5.302, 3.417, 5.36], [0.755, 7.846, 8.637], [9.107, 4.788, 8.64], [9.717, 7.831, 4.008], [7.387, 9.126, 1.982], [7.093, 5.647, 6.911], [3.958, 3.909, 7.743], [5.203, 7.639, 0.723], [7.642, 3.264, 0.13], [9.867, 6.921, 6.579], [6.54, 0.658, 5.693], [10.114, 6.372, 10.212], [9.279, 0.196, 4.13], [7.085, 4.41, 2.62], [1.62, 1.462, 10.488], [2.774, 9.735, 6.356], [5.6, 7.516, 6.649], [2.922, 7.417, 7.221], [4.494, 7.176, 3.426], [5.755, 0.622, 3.121], [4.815, 5.244, 0.794], [0.364, 4.598, 6.606], [2.678, 1.898, 2.395], [1.935, 5.27, 8.543], [3.308, 3.716, 10.351], [3.912, 9.674, 9.225], [6.533, 2.97, 8.226], [3.749, 5.662, 5.724], [1.676, 9.539, 10.306], [6.019, 10.383, 0.01], [7.703, 2.404, 4.135], [5.68, 0.238, 7.943], [8.076, 0.845, 1.584], [2.208, 8.334, 4.258], [9.64, 5.511, 2.17], [9.841, 1.349, 9.463], [2.668, 3.341, 4.799], [4.471, 6.397, 9.011], [10.261, 3.856, 0.325], [9.977, 3.044, 2.648], [8.486, 10.544, 7.417], [9.268, 4.795, 4.606]], "Sc": [[5.146, 2.199, 7.122], [5.939, 2.822, 3.32], [8.475, 1.245, 5.705], [9.244, 2.02, 0.623], [6.761, 9.486, 7.095], [7.084, 8.38, 0.097], [2.928, 8.019, 2.356], [9.266, 9.825, 2.45]], "Si": [[4.177, 6.593, 10.639], [0.819, 1.375, 9.1], [3.98, 4.271, 4.898], [9.945, 3.797, 5.812], [5.385, 0.17, 4.64], [5.019, 0.154, 9.428], [0.057, 4.321, 1.803], [9.633, 8.188, 5.628]]}}, "run_times": ["melt and quench on the learned potential PET-MAD-S 1.6 (with VASP's single points, to correct its pressure), 6 runs (98 to 101 atoms): 6,286 to 6,634 s each on 4 vCPUs (AMD EPYC).", "r²SCAN+rVV10 relaxation in VASP, 6 runs (98 to 101 atoms): 218 to 875 s each on 16 vCPUs (AMD EPYC, Intel Xeon).", "r²SCAN response to a field in VASP, 4 runs (101 atoms): 653 to 1,976 s each on 16 vCPUs (AMD EPYC, Intel Xeon).", "r²SCAN+rVV10 force constants in VASP, 4 runs (101 atoms): 565 to 839 s each on 16 vCPUs (AMD EPYC, Intel Xeon).", "r²SCAN+rVV10 elastic constants in VASP, 6 runs (98 to 101 atoms): 754 to 1,399 s each on 16 vCPUs (AMD EPYC, Intel Xeon).", "HSE06 levels in VASP, 4 runs (101 atoms): 194 to 240 s each on 16 vCPUs (AMD EPYC, Intel Xeon).", "r²SCAN optical spectrum in VASP, 4 runs (101 atoms): 527 to 787 s each on 16 vCPUs (AMD EPYC, Intel Xeon)."]}